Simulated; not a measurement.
{"formula": "Y4Zn5Ge6", "space_group": "Cmc2_1", "property": "Bader charges", "method": {"name": "r²SCAN, with Bader's analysis of the density", "program": "our DFT code", "known_error": "In our tests on over 100 crystals, our DFT code's and VASP's mean charges of an element differed by 0.01 e in the median, and by about 0.3 e at most, in perchlorates, where our DFT code's match a calculation with all the electrons."}, "notes": ["Sites are numbered by element in the order of the structure's list, and are given only where an element's atoms differ by 0.05 e or more.", "A Bader charge is not an oxidation state: in a salt it's usually smaller, and in an alloy it also counts how the atoms share the space.", "Our own script averages the atoms' charges, and gives any maximum of the density on a bond between two like atoms of a non-metal or metalloid to those atoms.", "Electrons between the atoms, as in an electride, count as an atom's unless the density has a maximum there."], "caution": "The crystal's structure or ground state is in some doubt; see the notes after the results.", "values": {"mean_charges_e": {"Y": 1.67, "Zn": 0.11, "Ge": -1.2}, "charges_of_unlike_sites_e": {"Y1": 1.67, "Y2": 1.63, "Y3": 1.69, "Y4": 1.68, "Zn1": 0.15, "Zn2": 0.25, "Zn3": 0.03, "Zn4": 0.1, "Zn5": 0.03, "Ge1": -1.18, "Ge2": -1.14, "Ge3": -1.16, "Ge4": -1.31, "Ge5": -1.15, "Ge6": -1.29}, "mean_basin_volumes_Å3": {"Y": 16.0, "Zn": 16.0, "Ge": 25.7}}, "structure": {"cell": {"a": 4.215, "b": 18.499, "c": 15.298}, "sites": [["Y", "4a", 0, 0.0173, 0], ["Y", "4a", 0, 0.0318, 0.2618], ["Y", "4a", 0, 0.1693, 0.8037], ["Y", "4a", 0, 0.1762, 0.4448], ["Zn", "4a", 0, 0.1509, 0.1267], ["Zn", "4a", 0, 0.2996, 0.1249], ["Zn", "4a", 0, 0.3456, 0.7715], ["Zn", "4a", 0, 0.3506, 0.4808], ["Zn", "4a", 0, 0.4339, 0.1832], ["Ge", "4a", 0, 0.114, 0.6181], ["Ge", "4a", 0, 0.2213, 0.9879], ["Ge", "4a", 0, 0.2258, 0.2636], ["Ge", "4a", 0, 0.4315, 0.9036], ["Ge", "4a", 0, 0.4331, 0.6287], ["Ge", "4a", 0, 0.4398, 0.3535]], "relaxed_in": "r²SCAN", "starting_structure": "a calculated one from the Materials Project"}, "ground_state": {"method": "r²SCAN", "program": "our DFT code", "energy_above_hull_meV_per_atom": 0, "magnetic_order": "none"}, "notes_on_the_results": {"notes": ["The remaining notes are on the crystal's structure and ground state.", "The ground state's bands, in r²SCAN, touch or overlap only slightly, and that functional can close a real gap."]}, "run_times": {"this_property": ["Our DFT code, r²SCAN single point with Bader charges (30 atoms, 160 k-points): 86 s on 16 vCPUs (AMD EPYC)."]}}